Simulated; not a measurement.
{"formula": "V2O5", "space_group": "C2/c", "property": "spin–orbit splittings at the band edges", "method": {"name": "r²SCAN with spin–orbit coupling", "program": "dft", "known_error": "In our tests on 11 semiconductors with no atom heavier than tellurium, r²SCAN's split-off energies were typically 5% under the measured ones (in Carrier and Wei, arXiv:cond-mat/0403409), while its gaps are usually too narrow, and its spin splittings have had only one test against measurement (Sakano et al., arXiv:1205.3005)."}, "notes": ["The bands, and so the gap, were made self-consistent with spin–orbit coupling, with no atom moved.", "The crystal has an inversion, which with time reversal keeps every level twofold, so no band's spins are split.", "Coordinates of k are in the reciprocal axes of the conventional cell.", "The remaining notes are on the crystal's structure and ground state.", "A real form can lie above another if it is made at high pressure or temperature. DFT can also misrank two forms, as r²SCAN puts rutile above anatase, and hcp Co above bcc.", "The gap in r²SCAN is typically 20 to 30% too narrow, by our tests."], "values": {"r²SCAN_gap_without_the_coupling_eV": 1.64, "r²SCAN_gap_with_the_coupling_eV": 1.64, "valence_top_at": "near k = (0.31, 0, −0.1)", "conduction_bottom_at": "near k = (0.85, 0, −0.23)", "valence_spin_splitting_meV": 0, "valence_spin_splitting_coefficient_α_eV_Å": 0, "conduction_spin_splitting_meV": 0, "conduction_spin_splitting_coefficient_α_eV_Å": 0}, "measured": ["Measured on V2O5 (Pmmn): band gap 2.34 eV.", "Measured on V2O5 (Pmmn): optical gap 2.31 eV (powder, diffuse reflectance).", "Measured on V2O5 (layered bulk V2O5, Pmmn): optical gap 2.35 eV (optical measurement from earlier literature)."], "structure": {"cell": {"a": 11.847, "b": 4.646, "c": 5.343, "beta": 103.85}, "sites": [["V", "8f", 0.1413, 0.2388, 0.24], ["O", "4e", 0, 0.1147, 0.25], ["O", "8f", 0.1094, 0.4375, 0.982], ["O", "8f", 0.2039, 0.0681, 0.6326]], "relaxed_in": "r²SCAN", "starting_structure": "a calculated one from the Materials Project"}, "ground_state": {"method": "r²SCAN", "program": "dft", "energy_above_hull_meV_per_atom": 47, "magnetic_order": "none"}, "notes_on_the_results": {"notes": ["Without the coupling, neither edge is a threefold level that lies clear of the other bands, so no split-off energy is given.", "The remaining notes are on the crystal's structure and ground state.", "The crystal lies 47 meV per atom above another structure of this formula, one from our own calculations in space group P4/nmm."]}, "run_times": {"this_property": ["r²SCAN+SOC single point with band energies (14 atoms, 64 k-points, with a search for the band edges): 3.6 min on 16 vCPUs (Intel Xeon)."]}}